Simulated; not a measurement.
{"formula": "MgNiF4", "space_group": "Cmmm", "property": "relaxed structure and formation energy", "method": {"name": "r²SCAN+U (U = 2.4 eV on Ni)", "program": "dft", "known_error": "On oxides and halides with a U in our tests, it missed measured formation enthalpies by 0.03 eV per atom and volumes by 1% on average. Its competing phases and elements may have used any of our builds. Put on one zero, their energies agreed within 0.13 meV per atom in nine of ten, but about one magnetic run in fifty ended in another state."}, "notes": ["A learned potential took the relaxation's first steps, and DFT finished it. No distortion of lower symmetry was looked for, except any that an order of spins or orbitals brings, so the crystal may be unstable against one.", "The hull is built from a list of measured and predicted phases of these elements, in the same method. Most of those were relaxed by a learned potential and then loosely by DFT, which in a few left the potential's cell as it was.", "The energies of the metals with a U, and of O₂, F₂ and Cl₂, each have a shift that is fitted to measured formation enthalpies.", "In our tests on fluorides of Cr and Co, the method favoured the metal's higher valence by about 0.2 eV per metal atom, which bears on the energy above the hull.", "A label such as F1 counts that element's sites, in the structure's order.", "The formation energy is relative to hcp Mg, Ni's fitted energy and F₂'s fitted energy.", "Its gap is called direct or indirect in the zone of the magnetic cell, which is twice as large as the crystal's primitive cell and folds its bands.", "In our tests on five chlorides and bromides, the gap in r²SCAN with a U was up to 1.5 eV too narrow. We have tested no fluoride, whose gap may be several eV too narrow.", "r²SCAN+U can choose the wrong magnetic order, or give one to a crystal that really has none."], "structure": {"cell": {"a": 6.551, "b": 6.583, "c": 3.063}, "sites": [["Mg", "2a", 0, 0, 0], ["Ni", "2c", 0.5, 0, 0.5], ["F", "4h", 0.1947, 0, 0.5], ["F", "4i", 0, 0.301, 0]], "relaxed_in": "r²SCAN+U (U = 2.4 eV on Ni)", "before_relaxation": {"source": "a calculated one from the Open Quantum Materials Database", "space_group": "Cmmm", "cell": {"a": 6.421, "b": 6.439, "c": 3.022}, "sites": [["Mg", "2a", 0, 0, 0], ["Ni", "2c", 0.5, 0, 0.5], ["F", "4h", 0.1943, 0, 0.5], ["F", "4i", 0, 0.2993, 0]]}}, "values": {"formation_energy_eV_per_atom": -3.076, "energy_above_hull_meV_per_atom": 2, "band_gap_eV": 5.26, "gap_is_direct": true, "least_direct_gap_eV": 5.26, "density_g_per_cm3": 4.0, "volume_Å3_per_atom": 11.01, "magnetic_order": "antiferromagnetic", "kind_of_order_is_decided_in_this_method": true, "net_moment_μB_per_formula_unit": 0.0, "dimensions_of_bonding": 3, "is_polar": false, "nearest_neighbours_Å": {"Mg–F": 1.98, "Ni–F": 2.0}, "neighbours": {"Mg": "6 F (2 at 1.98 and 4 at 1.99 Å) [MgF₆ octahedron, angles 80 to 100°]", "Ni": "6 F (2 at 2.00 and 4 at 2.02 Å) [NiF₆ octahedron, angles 81 to 99°]", "F1": "2 Mg at 1.99 Å and 1 Ni at 2.00 Å", "F2": "1 Mg at 1.98 Å and 2 Ni at 2.02 Å"}, "shortest_distances_of_other_pairs_Å": {"Mg–Mg": 3.06, "Ni–Ni": 3.06, "Mg–Ni": 3.62}, "lowest_mixture_of_other_formulas": [{"formula": "MgF2", "space_group": "P4_2/mnm", "share_of_atoms": 0.5, "formation_energy_eV_per_atom": -3.849, "structure_is_from": "the Materials Project"}, {"formula": "NiF2", "space_group": "P4_2/mnm", "share_of_atoms": 0.5, "formation_energy_eV_per_atom": -2.309, "structure_is_from": "the Materials Project"}], "energy_above_that_mixture_meV_per_atom": 2}, "notes_on_the_results": {"notes": ["The lowest orders that were compared lie within 1 meV per magnetic atom of each other, so in this method the crystal would order only below about 10 K, if at all, unless other pairs of spins couple more strongly.", "Through its 6 F, Mg shares edges with 2 Mg, and corners with 8 Ni. Through its 6 F, Ni shares edges with 2 Ni, and corners with 8 Mg.", "Another structure of this formula, one from Alexandria in space group I4_1md, lies 1 meV per atom below the crystal, which counts as a tie, and has nearly the same volume.", "Occupations of the d shells' natural orbitals, out of 1 for each spin, with U = 2.4 eV on Ni: Ni, majority 1.00 × 5 and minority 1.00 × 3, 0.10 × 2."]}, "run_times": {"relaxation_and_ground_state": ["The learned potential PET-OMat, first guess at the structure, which DFT may not use (6 atoms): 9 s on 4 vCPUs (AMD EPYC).", "r²SCAN+U single point, 11 runs: from 6 s (6 atoms, 128 k-points, spin-polarised) to 13 s (24 atoms, 32 k-points, spin-polarised, light settings) on 4 vCPUs (AMD EPYC), summing to 98 s.", "r²SCAN+U single point (12 atoms, 288 k-points, spin-polarised): 11 s on 16 vCPUs (AMD EPYC).", "r²SCAN+U relaxation (6 atoms, 128 k-points, spin-polarised, 5 steps): 9 s on 4 vCPUs (AMD EPYC).", "r²SCAN+U single point with band energies, 3 runs (12 atoms, 288 k-points, spin-polarised): from 9 s (bands at 10 k-points) to 14 s (bands at 31 k-points) on 16 vCPUs (AMD EPYC), summing to 37 s.", "Together these used 21 vCPU-minutes."]}}